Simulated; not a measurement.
{"what": "Modifying a surface, as before an etch: added HBr, on bare β-Si₃N₄(10-10)", "coverage": "1 HBr molecule in the cell, which is 0.8 per nm², or 1/6 for each (1×1) cell of the unreconstructed face", "series": "The coverage changes, through 1, 2, 3, 4, 6 and 9 in the cell.", "method": "Plane-wave PAW DFT in our DFT code, with a smooth cutoff centred on 570 eV, a Γ-centred 2×2 mesh, a dipole correction, and Gaussian smearing of 0.02 eV, extrapolated to zero. Slabs and gases were relaxed in r²SCAN+rVV10. RPBE, rev-vdW-DF2 and HSE06 are single points on the r²SCAN+rVV10 structures and lattice, and of those only rev-vdW-DF2 has dispersion. The cell keeps the untreated lattice, so a modified layer can be strained. Energies have no zero-point, thermal or spin–orbit terms, and none is a barrier. Each slab's energy had a search for lower electronic states, spin-polarised ones included (a lighter one in HSE06). Each gas is the lowest of a few shapes, in each functional's own lowest spin, which needn't be the measured ground state.", "starting_surface": "H₁₂N₄₈Si₃₆, over 132.4 Å². The slab was cut from the bulk crystal, with six planes of Si. Its lowest layers are held at the bulk's places, and their cut bonds are capped with H. Its top was annealed with the learned potential PET-MAD-S 1.6, and r²SCAN+rVV10 then chose among several forms. This is the cleaved face, on which half of the threefold Si atoms have sunk towards a fourth N. It has states in the gap.", "search": "Basin hopping with short anneals, on the learned potentials PET-MAD-XS and PET-MAD-S (1.6), which have no spin, tried 4,722 structures, with the added atoms on the surface, in its bonds and beneath it. The lowest structures with other added elements were also tried here, first on a learned potential. The surface's own atoms could move, but none was added or lost. A structure didn't count if a molecule had come off (but for a hydride that hydrogen bonds hold), if two like added atoms had bonded, if one lay among the held atoms, or if it stood over 6 Å above the starting top. DFT calculated 13 of them and relaxed 11, with PET-MAD-S choosing the optimiser's steps. The lowest in this cell needn't be the real surface's form, nor one that it can reach.", "known_errors": "This surface's values haven't been checked against measurements. On elemental metals, r²SCAN+rVV10 overbound 14 measured adatoms by a mean 12% of their bonds (0.41 eV), and RPBE erred by 5%. Against nine measured enthalpies of reactions among main-group gases, the bare electronic energies were off by a mean 2% (0.16 eV) in r²SCAN+rVV10, 8% in RPBE, 5% in rev-vdW-DF2 and 2% in HSE06. Against four of tungsten's fluorides, which also lack spin–orbit coupling, r²SCAN+rVV10 overbound by a mean 7% (0.9 eV). Removal energies haven't been checked against measurements, and aren't etch rates. They can jump by several eV between coverages, with how well the hole heals. Of about 1,600 whose remaining atoms another calculation also reached, a fifth were over 10% lower with the rest in its lowest known form. RPBE's removal energies can be far below the others'. In one test each on Si, TiN and HfO₂, relaxing the slabs in RPBE at its own volume raised them by 1, 5 and 19% (up to 0.65 eV), which closed under a fifth of that difference. A second search, twice as hard and from another seed, ended over 0.05 eV a cell above or below the first in 3 of 78 plain overlayers, and in 33 of 76 rebuilt layers. Those 33 differed by a median 3% of the mean reaction energy (0.04 eV), and four by over 10%. On the same structures and one k-point, VASP differed from our DFT code by a mean 0.7% in both 173 reaction energies (0.01 eV) and 100 removal energies (0.03 eV). Lower structures can still have been missed. A rebuilt layer's shift of levels depends on the structure that its search ended in, which all the methods share. In 76 such layers a second search moved it by a mean 22% (0.24 eV) in r²SCAN+rVV10, and by up to 2 eV, with a change of sign. It moved 78 plain overlayers' shifts by a mean 4%, and seven of those by 0.05 to 0.5 eV.", "lowest_structure_in_r²SCAN+rVV10": "Back bonds broken in the cell: 1. Added atoms that lie beneath a neighbour, other than H on N, O or a halogen: 0. Still whole: 0 of the 1 HBr.", "reaction_energies_eV (negative is downhill)": [{"reaction": "HBr(g) → HBr(surface, split or whole)", "mean_from_the_starting_surface": {"r²SCAN+rVV10": -4.2, "RPBE": -3.58, "rev-vdW-DF2": -3.93, "HSE06": -4.05}, "methods_on_its_sign": "they agree"}], "the_modified_layer": {"about": "All in r²SCAN+rVV10, as means over each group. For the surface's own atoms, two numbers are the values before and after the modification. Bonds are judged by distance. A back bond joins two of the starting surface's atoms, other than H and terminal groups, and counts as broken once it's 25% longer or another atom has gone into it. ICOHP (more negative for a stronger covalent bond, and not a bond energy) and the bond order ICOBI come from our DFT code's own, still provisional projection, and compare only between bonds of the same elements. Bader's charges are left out where their basins are in doubt. Löwdin's depend on the projection, and show only trends.", "added_atoms": [{"atoms": "1 Br, bonded to 1 Si", "height_over_those_Å": 2.19, "Bader_charge_e": -0.73, "Löwdin_charge_e": -0.19, "Br–Si": {"length_Å": 2.204, "ICOHP_eV": -7.04, "ICOBI": 0.91}}, {"atoms": "1 H, bonded to 1 N", "height_over_those_Å": 0.74, "Bader_charge_e": 0.45, "Löwdin_charge_e": 0.35, "H–N": {"length_Å": 1.017, "ICOHP_eV": -8.62, "ICOBI": 0.81}}], "lowest_and_highest_added_atom_over_the_starting_top_Å": [0.69, 2.64], "mean_distance_to_the_nearest_like_added_atom_Å": {"Br": 11.56, "H": 11.56}, "the_surface's_atoms": [{"atoms": "1 N, bonded to 1 H of the added atoms", "rise_Å": -0.05, "Bader_charge_e": [-2.28, -2.03], "change_of_Löwdin_charge_e": 0.06, "back_bonds_an_atom": {"before": 2.0, "kept": 2.0}, "kept_back_bonds": {"to": "Si", "length_Å": [1.614, 1.695], "ICOHP_eV": [-10.63, -8.66], "ICOBI": [1.145, 0.85]}}, {"atoms": "1 Si, bonded to 1 Br of the added atoms", "rise_Å": 0.51, "Bader_charge_e": [3.12, 3.13], "change_of_Löwdin_charge_e": -0.16, "back_bonds_an_atom": {"before": 3.0, "kept": 3.0}, "kept_back_bonds": {"to": "N", "length_Å": [1.644, 1.72], "ICOHP_eV": [-9.75, -8.06], "ICOBI": [1.032, 0.796]}}], "broken_back_bonds_in_the_cell": 1}, "levels_eV": {"about": "The edges are the highest filled and lowest empty levels on the mesh, from the vacuum over the top face. The whole slab's are often states of its untreated back, so the upper half's take only levels with a third or more of their weight above about the starting slab's middle, and can jump by 1 eV or more as a level crosses that share. They are a thin slab's, which may be surface states, and aren't the bulk's ionisation energy or electron affinity.", "edges": {"r²SCAN+rVV10": {"before": {"whole_slab": [-5.14, -3.24], "upper_half": [-5.14, -3.24]}, "after": {"whole_slab": [-5.24, -3.13], "upper_half": [-5.24, -3.13]}}, "HSE06": {"before": {"whole_slab": [-5.7, -2.94], "upper_half": [-5.7, -2.94]}, "after": {"whole_slab": [-5.8, -2.84], "upper_half": [-5.8, -2.84]}}}, "rise_of_the_vacuum_level_over_the_held_atoms'_potential": {"r²SCAN+rVV10": -0.16, "RPBE": -0.15, "rev-vdW-DF2": -0.17, "HSE06": -0.17}}, "other_structures": {"others_that_r²SCAN+rVV10_relaxed_to_within_0.01_to_0.2_eV_a_cell": 7, "some_with_other_sites_or_bonds (which needn't be the next lowest)": [{"r²SCAN+rVV10_energy_above_this_one_eV_a_cell": 0.07, "added_atoms": "1 Br bonded to 1 Si; 1 H bonded to 1 N. Broken bonds of the surface's own: 0."}]}, "structure": {"about": "Relaxed in r²SCAN+rVV10, in Cartesian Å, and without its 36 deepest atoms.", "cell": [[11.558, 0.0, 0.0], [-1.572, 11.451, 0.0], [0.0, 0.0, 26.0]], "added": ["Br 10.00 1.41 11.02", "H 2.52 2.88 9.07"], "others": ["Si 10.08 1.62 8.82", "N 9.23 7.19 8.39", "N 7.02 9.16 8.39", "N 4.17 1.55 8.39", "N 4.83 11.11 8.37", "N -0.06 5.27 8.36", "N 0.19 1.33 8.36", "N 2.99 8.98 8.35", "N 0.81 10.86 8.34", "N 5.22 7.02 8.34", "N 7.37 5.13 8.33", "N 9.61 3.19 8.33", "N 2.06 3.40 8.33", "Si 5.76 5.47 8.32", "Si 1.38 9.30 8.27", "Si -0.81 11.24 8.17", "N 4.68 4.26 8.08", "N 0.31 8.08 8.04", "N 9.10 0.49 8.04", "N 9.69 10.00 8.02", "N 6.94 2.42 7.92", "N 2.58 6.27 7.88", "Si 8.07 3.65 7.88", "Si 3.70 7.54 7.80", "Si 7.95 10.28 7.69", "Si 10.14 8.32 7.68", "Si 5.20 2.59 7.67", "Si 7.41 0.73 7.67", "Si 0.81 6.43 7.65", "Si 3.02 4.60 7.63", "Si 10.62 4.31 7.41", "Si 3.98 10.16 7.40", "Si 6.26 8.16 7.39", "Si 8.36 6.29 7.38", "Si 3.40 0.56 7.35", "Si 1.13 2.41 7.31", "N 4.74 8.74 6.48", "N 9.17 4.95 6.45", "N 2.08 1.26 6.39", "N 2.73 10.86 6.37", "N 7.14 7.04 6.36", "N 0.00 3.26 6.34", "N 10.08 8.24 5.92", "N 2.89 4.42 5.92", "N 7.87 10.14 5.92", "N 5.07 2.52 5.92", "N 7.26 0.59 5.91", "N 0.70 6.35 5.90", "Si 6.14 1.52 5.00", "Si 6.75 11.06 5.00", "Si 3.95 3.42 5.00", "Si 8.94 9.15 5.00", "Si -0.43 7.24 5.00", "Si 1.76 5.33 5.00", "Si 2.61 10.73 4.63", "Si 4.80 8.82 4.63", "Si 2.00 1.19 4.63", "Si 6.99 6.91 4.63", "Si 9.18 5.00 4.63", "Si -0.19 3.10 4.63"]}, "run_times": ["r²SCAN+rVV10 relaxation of the starting surface in our DFT code, with other functionals' single points (96 atoms): 328 s on 16 vCPUs (AMD EPYC).", "r²SCAN+rVV10 relaxations of a gas in our DFT code, with other functionals' single points (2 atoms): 320 s on 8 vCPUs (AMD EPYC).", "relaxations with the treatment undone, on the learned potential PET-MAD-S (1.6): 33 s on 16 vCPUs (AMD EPYC 9755).", "HSE06 single points in our DFT code, from r²SCAN+rVV10's states (96 atoms): 635 s on 32 vCPUs (Intel Xeon).", "basin hopping on the learned potentials PET-MAD-XS and PET-MAD-S (1.6), 2 runs (98 atoms): 1,337 to 1,420 s each on 16 vCPUs (AMD EPYC).", "r²SCAN+rVV10 relaxations of a coverage's candidates in our DFT code, with other functionals' single points (98 atoms): 3,148 s on 16 vCPUs (Intel Xeon).", "relaxations with a learned potential, and not DFT (98 atoms): 1 s on one shared H100.", "a look for atoms to remove, on the learned potential PET-MAD-S (1.6): 1 s on 16 vCPUs (AMD EPYC).", "HSE06 single points in our DFT code, from r²SCAN+rVV10's states (98 atoms): 30 s on one H100."]}